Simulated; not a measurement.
{"formula": "SnTaV2O8", "space_group": "Cmmm", "property": "relaxed structure and formation energy", "method": {"name": "r²SCAN+U (U = 1 eV on V)", "program": "dft", "known_error": "On oxides and halides with a U in our tests, it missed measured formation enthalpies by 0.03 eV per atom and volumes by 1% on average. Its competing phases and elements may have used one too. Put on one zero, their energies agreed within 0.13 meV per atom in nine of ten, but about one magnetic run in fifty ended in another state."}, "notes": ["A learned potential took the relaxation's first steps, and DFT finished it. No distortion of lower symmetry was looked for, except any that an order of spins or orbitals brings, so the crystal may be unstable against one.", "The values with spin–orbit coupling rest on a further run, with no atom moved and the spins started along c. All the others leave it out.", "The hull is built from a list of measured and predicted phases of these elements, in the same method. Most of those were relaxed by a learned potential and then loosely by DFT, which in a few left the potential's cell as it was.", "The energies of the metals with a U, and of O₂, F₂ and Cl₂, each have a shift that is fitted to measured formation enthalpies.", "The states at the Fermi level are averaged over about 0.1 eV.", "A label such as O1 counts that element's sites, in the structure's order.", "Our list of phases has no other structure of this formula, so none was compared.", "r²SCAN+U can choose the wrong magnetic order, or give one to a crystal that really has none."], "caution": "Some of these results are doubtful; see the notes after them.", "values": {"formation_energy_eV_per_atom": -2.538, "energy_above_hull_meV_per_atom": 49, "band_gap_eV": 0.0, "states_at_fermi_level_per_eV_per_atom": 0.13, "unenhanced_sommerfeld_coefficient_mJ_per_K2_per_mol_of_atoms": 0.31, "density_g_per_cm3": 6.66, "volume_Å3_per_atom": 11.01, "magnetic_order": "ferromagnetic", "kind_of_order_is_decided_in_this_method": true, "net_moment_μB_per_formula_unit": 3.0, "formation_energy_with_spin_orbit_eV_per_atom": -2.535, "band_gap_with_spin_orbit_eV": 0.0, "states_at_fermi_level_with_spin_orbit_per_eV_per_atom": 0.13, "dimensions_of_bonding": 3, "is_polar": false, "nearest_neighbours_Å": {"V–O": 1.96, "Ta–O": 1.98, "Sn–O": 2.03}, "neighbours": {"Sn": "6 O (2 at 2.03 and 4 at 2.09 Å) [SnO₆ octahedron, angles 78 to 102°]", "Ta": "6 O (2 at 1.98 and 4 at 1.99 Å) [TaO₆ octahedron, angles 83 to 97°]", "V": "6 O (2 at 1.96, 2 at 1.97 and 2 at 2.01 Å) [VO₆ octahedron, angles 76 to 103°]", "O1": "2 V at 1.97 Å and 1 Sn at 2.03 Å", "O2": "1 Ta at 1.98 Å and 2 V at 2.01 Å", "O3": "1 V at 1.96 Å, 1 Ta at 1.99 Å and 1 Sn at 2.09 Å"}, "shortest_distances_of_other_pairs_Å": {"V–V": 3.1, "Sn–Ta": 3.11, "Sn–V": 3.59, "Ta–V": 3.6}, "lowest_mixture_of_other_formulas": [{"formula": "TaVO4", "space_group": "I4_1md", "share_of_atoms": 0.5, "formation_energy_eV_per_atom": -2.959, "structure_is_from": "the Materials Project"}, {"formula": "SnO2", "space_group": "P4_2/mnm", "share_of_atoms": 0.25, "formation_energy_eV_per_atom": -1.968, "structure_is_from": "the Materials Project"}, {"formula": "VO2", "space_group": "P2_1/c", "share_of_atoms": 0.25, "formation_energy_eV_per_atom": -2.465, "structure_is_from": "our own calculations"}], "energy_above_that_mixture_meV_per_atom": 49}, "structure": {"cell": {"a": 6.481, "b": 6.553, "c": 6.221}, "sites": [["Sn", "2a", 0, 0, 0], ["Ta", "2d", 0, 0, 0.5], ["V", "4l", 0, 0.5, 0.2495], ["O", "4g", 0.3128, 0, 0], ["O", "4h", 0.3048, 0, 0.5], ["O", "8n", 0, 0.2011, 0.2598]], "relaxed_in": "r²SCAN+U (U = 1 eV on V)", "before_relaxation": {"source": "a calculated one from the Alexandria database", "space_group": "Cmmm", "cell": {"a": 6.575, "b": 6.663, "c": 6.295}, "sites": [["Sn", "2a", 0, 0, 0], ["Ta", "2d", 0, 0, 0.5], ["V", "4l", 0, 0.5, 0.2504], ["O", "4g", 0.3124, 0, 0], ["O", "4h", 0.3042, 0, 0.5], ["O", "8n", 0, 0.1999, 0.2614]]}}, "notes_on_the_results": {"notes": ["Through its 6 O, Sn shares edges with 2 Ta, and corners with 8 V. Through its 6 O, Ta shares edges with 2 Sn, and corners with 8 V. Through its 6 O, V shares edges with 2 V, and corners with 4 Sn and 4 Ta.", "The formation energy is relative to grey Sn, bcc Ta, V's fitted energy and O₂'s fitted energy.", "Occupations of the d shells' natural orbitals, out of 1 for each spin, with U = 1 eV on V: V, majority 0.98, 0.64, 0.30, 0.27, 0.17 and minority 0.24 × 2, 0.12, 0.10, 0.07.", "The electrons with a U may settle in several states, and this is the lowest that a search found in this cell.", "It has no gap, as the valence and conduction bands overlap, by at least 0.37 eV.", "With spin–orbit coupling it has no gap, as the valence and conduction bands, of both spins together, overlap by at least 0.37 eV. Without it there is none, as they overlap by at least 0.37 eV. The two overlaps come from different k-points, so a change in them needn't all be the coupling's.", "The crystal comes out as a metal with its U, which suits insulators: a U favours moments, and an order of charges or orbitals that would open a gap can be missed."]}, "run_times": {"relaxation_and_ground_state": ["The learned potential PET-OMat, first guess at the structure, which DFT may not use (12 atoms): 10 s on 4 vCPUs (Intel Xeon).", "r²SCAN+U single point, 12 runs (12 atoms): from 8 s (36 k-points, spin-polarised, light settings) to 20 s (216 k-points, spin-polarised, light settings) on 4 vCPUs (AMD EPYC), summing to 2.9 min.", "r²SCAN+U single point, 17 runs (spin-polarised): from 10 s (24 atoms, 5×5×5 k-mesh, light settings) to 69 s (48 atoms, 192 k-points) on 16 vCPUs (AMD EPYC), summing to 6.5 min.", "r²SCAN+U search for the lowest filling of the orbitals, 2 runs (12 atoms, 32 k-points, spin-polarised, light settings): 11 to 39 s each on 4 vCPUs (AMD EPYC).", "r²SCAN+U relaxation, 2 runs (spin-polarised): 21 s (12 atoms, 300 k-points, 7 steps) and 28 s (24 atoms, 144 k-points, 5 steps) on 16 vCPUs (AMD EPYC).", "r²SCAN+U single point with band energies, 5 runs (12 atoms, 768 k-points, spin-polarised): from 13 s (bands at 10 k-points) to 40 s (bands at 888 k-points) on 16 vCPUs (AMD EPYC), summing to 1.8 min.", "r²SCAN+U single point with density of states (12 atoms, 245 k-points, 1,960-point k-mesh for the density of states, spin-polarised): 16 s on 16 vCPUs (AMD EPYC).", "r²SCAN+U+SOC single point with density of states (12 atoms, 245 k-points, 1,960-point k-mesh for the density of states): 2.1 min on 16 vCPUs (AMD EPYC).", "r²SCAN+U+SOC single point with band energies (12 atoms, 245 k-points, bands at 18 k-points): 68 s on 16 vCPUs (AMD EPYC).", "Together these used 3.6 vCPU-hours."]}}